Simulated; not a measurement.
{"material": "amorphous SiO₂/largely crystalline HfO₂ with an oxide layer of 50% B and 50% Y", "family": "dipole layers between amorphous silica and largely crystalline hafnia", "design": {"dopant": "B", "codopant": "Y", "share": 50}, "added_cations_1e14_per_cm2": {"B": 3.63, "Y": 3.63}, "method": "Learned potentials made this structure. NEP89 quenched the two films, and PET-MAD relaxed them, and then, with every mass set to 25 u, melted the middle of the stack at 5000 K, held it at 3200 K for 4.5 ps, cooled it to 1400 K in 9 ps and then to 100 K, and relaxed it. r²SCAN at 500 eV (PAW, Γ point, dipole correction) then relaxed it for up to 12 steps, towards 0.12 eV/Å. Atoms tagged 0 stayed where the potentials put them, and those tagged 2 moved as one body. The undoped stacks' and crystalline oxides' values were calculated beforehand in the DFT code, with the same PAW files. A threshold shift is the vacuum step of a blank, which is the same stack with a layer of HfO₂, less this stack's.", "check_against_measurements": "This method missed its check: for six elements, differences between mean shifts were 0.32 V off, where 0.25 was allowed and predicting no change gives 0.44. That supports a large change's direction, and not its size. The other quantities are unchecked. No measured shift was compared for B. Measured with Y alone, in other stacks: −0.14 V for 0.1 nm of its oxide, and −0.22 V for 0.7 nm (Zheng et al., IEEE Transactions on Electron Devices, 2022).", "limits": "There is no silicon channel, gate metal or fixed charge, and the layer was put at the interface by hand. The potentials have no explicit long-range electrostatics. PET-MAD's energies favour large dipoles more than r²SCAN's do, so it probably exaggerates differences between layers. The slab's free faces can set its gap. The melt's height is fixed by an assumed volume for each oxide, which the added thickness mostly repeats.", "note": "This is one small glass. Its step scatters from glass to glass by 0.6 to 1.2 V, depending on the layer, so only the mean of many is a prediction. A state's shares are as the DFT code divides it among the atoms, and another division would give other shares.", "zero_of_the_shifts": "The blank only adds HfO₂ to HfO₂, which should shift nothing, yet its vacuum step lies 0.26 ± 0.05 V from that of the stack with no layer, for an unknown cause. So the zero of these shifts is unsure by about that much, and those from the blank were mostly more negative than the measured ones. This layer's mean shift is negative from the blank and positive from the stack with no layer, so the calculation doesn't show which way it moves a threshold.", "threshold_shift_of_all_cells_V": {"mean": -0.194, "standard_error": 0.08, "cells": 128, "mean_from_the_stack_with_no_layer": 0.071}, "r2SCAN": {"vacuum_step_hafnia_less_silica_eV": -1.794, "slab_gap_eV": 3.899, "highest_filled_state_shares": {"O": 0.93, "Si": 0.04, "Hf": 0.02, "Y": 0.01, "B": 0.0}, "lowest_empty_state_shares": {"O": 0.39, "Si": 0.0, "Hf": 0.61, "Y": 0.0, "B": 0.0}, "threshold_shift_V": -0.102, "largest_force_left_eV_per_angstrom": 0.099, "dopants": {"B": {"effective_coordination_number": 3.13, "oxygen_bond_angstrom": 1.394, "share_of_its_oxygens_on_Si": 0.08, "share_of_its_oxygens_on_Hf": 0.5}, "Y": {"effective_coordination_number": 5.25, "oxygen_bond_angstrom": 2.289, "share_of_its_oxygens_on_Si": 0.24, "share_of_its_oxygens_on_Hf": 0.53}}, "Si_O_Si_bridges": 44, "oxygens_on_one_Si": 8, "O_O_bonds": 0}, "structure_from_the_learned_potentials": {"cell_angstrom": [10.5, 10.5, 29.0], "elements": "O O O O Si Si O Si Si Si Si O O Si O O O O Si O O O Si O O O Si Si O Si Si Si Si O O O O Si O O O Si O Si O O O O Si O O O O O O Si Si O Si O O O O O Si O O O O Si O O Hf O O O O O O O O O O O O O O Hf O Hf O Hf O O Hf O O O O O Hf Hf O Hf O O O O O Hf O Hf Hf Hf O Hf O Hf O Hf O O O O O O Hf Hf Hf O Hf O O O Hf Hf Hf O O O O Hf Hf O O Y O B O O Y O O O O O B Y Y O B O O B", "tags": "11100110101111110100100100100100010101110111101110000011010011101010010111211112112221122211221212112121222222211222121212121112221211212112111211111111111111111111", "positions_angstrom": [[0.813, 3.812, 10.926], [0.499, 8.205, 12.164], [2.778, 7.249, 12.86], [1.158, 9.436, 7.35], [10.282, 9.322, 8.156], [8.016, 6.42, 11.792], [4.308, 0.193, 12.796], [3.871, 9.848, 6.664], [9.774, 3.838, 11.591], [7.702, 5.45, 6.615], [3.941, 0.176, 9.595], [6.838, 5.983, 10.752], [0.963, 5.78, 13.526], [9.811, 8.913, 11.313], [5.174, 8.117, 12.696], [4.667, 5.288, 13.006], [6.388, 6.367, 6.416], [2.043, 1.501, 13.229], [8.786, 3.986, 9.008], [4.925, 8.612, 6.494], [10.186, 4.873, 8.974], [4.45, 1.598, 8.985], [5.206, 7.167, 7.177], [9.415, 10.192, 12.309], [5.641, 7.363, 8.742], [8.546, 9.056, 5.576], [4.278, 6.774, 12.435], [4.771, 2.083, 7.472], [7.656, 3.997, 5.881], [1.047, 4.991, 9.826], [1.164, 9.407, 5.738], [3.706, 4.853, 8.072], [9.131, 0.048, 5.979], [4.955, 4.856, 9.137], [3.899, 6.18, 7.136], [8.643, 3.336, 10.473], [9.299, 10.493, 7.608], [7.338, 2.652, 14.57], [6.832, 10.012, 12.525], [7.463, 6.388, 13.304], [9.624, 7.906, 7.695], [3.277, 1.328, 12.207], [4.28, 6.638, 10.832], [8.16, 10.292, 13.384], [5.037, 9.812, 10.482], [0.422, 7.996, 5.33], [2.866, 0.708, 10.727], [6.297, 3.15, 13.404], [5.503, 6.204, 9.871], [3.931, 3.467, 7.24], [6.352, 2.299, 7.34], [4.395, 0.877, 6.429], [0.125, 0.099, 5.272], [2.744, 9.601, 5.479], [5.16, 8.838, 16.1], [4.763, 3.669, 13.324], [9.46, 7.758, 6.06], [1.328, 6.295, 10.753], [7.792, 2.586, 6.686], [8.871, 6.288, 5.84], [9.292, 5.416, 11.727], [7.982, 1.208, 14.144], [8.548, 7.89, 11.293], [8.246, 1.367, 5.697], [5.323, 9.635, 12.099], [8.867, 2.793, 7.898], [3.996, 2.812, 12.143], [2.251, 5.004, 8.771], [7.91, 5.144, 8.221], [1.29, 6.781, 12.293], [3.472, 9.816, 8.252], [10.291, 9.348, 9.806], [10.492, 4.377, 19.509], [6.346, 6.807, 16.239], [1.402, 9.551, 23.725], [2.888, 9.311, 15.25], [2.584, 8.155, 17.954], [4.538, 0.5, 15.594], [3.012, 6.014, 20.111], [6.644, 6.052, 23.728], [0.059, 9.311, 19.266], [9.539, 3.416, 18.04], [1.716, 7.8, 21.908], [9.459, 9.556, 23.675], [9.456, 6.06, 23.682], [7.984, 7.871, 18.087], [8.073, 6.099, 20.06], [5.496, 0.803, 23.296], [4.246, 4.31, 21.715], [8.088, 6.056, 22.206], [4.154, 6.799, 15.326], [3.839, 7.846, 19.478], [4.246, 0.803, 21.71], [6.972, 4.305, 21.912], [7.772, 5.75, 15.164], [6.971, 0.804, 21.912], [0.061, 6.228, 19.17], [4.202, 6.063, 23.673], [6.179, 4.146, 19.117], [5.067, 6.47, 18.756], [5.5, 4.304, 23.3], [0.513, 2.173, 17.202], [6.97, 7.804, 21.914], [4.215, 4.439, 19.505], [1.719, 0.803, 21.908], [9.498, 0.804, 21.722], [9.458, 2.554, 23.677], [6.645, 9.554, 23.728], [1.717, 4.307, 21.902], [2.834, 9.552, 22.192], [4.203, 9.555, 23.665], [9.335, 0.67, 19.629], [1.728, 9.938, 18.338], [0.254, 0.802, 23.303], [9.498, 4.307, 21.723], [5.496, 7.804, 23.3], [8.27, 2.414, 20.04], [0.254, 4.303, 23.303], [5.29, 9.387, 19.13], [0.252, 7.801, 23.306], [1.529, 3.894, 18.361], [1.4, 6.049, 23.726], [8.154, 9.56, 20.103], [1.401, 2.556, 23.719], [7.644, 4.771, 17.107], [8.346, 0.891, 17.858], [4.379, 0.774, 19.568], [2.837, 6.054, 22.194], [8.086, 9.554, 22.204], [4.204, 2.555, 23.664], [4.38, 2.228, 16.476], [6.645, 2.554, 23.724], [6.528, 2.503, 16.029], [2.929, 9.702, 20.098], [8.088, 2.554, 22.202], [9.33, 7.775, 19.601], [2.835, 2.556, 22.19], [0.639, 1.325, 19.109], [3.254, 0.795, 17.952], [9.499, 7.801, 21.722], [2.298, 2.715, 16.419], [6.94, 6.088, 18.366], [7.446, 2.871, 18.071], [4.246, 7.803, 21.712], [4.064, 3.324, 14.733], [2.05, 7.034, 15.373], [0.069, 2.07, 15.284], [4.12, 9.708, 15.608], [3.794, 4.106, 17.538], [1.833, 5.013, 16.184], [1.201, 3.526, 14.157], [0.324, 8.547, 14.881], [9.98, 3.051, 12.915], [0.791, 0.162, 16.767], [9.203, 7.023, 15.472], [8.334, 3.894, 14.77], [5.168, 7.429, 15.863], [1.042, 0.1, 14.617], [6.832, 9.732, 17.689], [8.516, 9.182, 14.568], [2.383, 4.093, 17.094], [3.51, 2.605, 20.072], [5.722, 1.579, 18.254], [9.512, 8.244, 14.953]]}, "structure_after_r2SCAN": {"cell_angstrom": [10.5, 10.5, 29.0], "elements": "O O O O Si Si O Si Si Si Si O O Si O O O O Si O O O Si O O O Si Si O Si Si Si Si O O O O Si O O O Si O Si O O O O Si O O O O O O Si Si O Si O O O O O Si O O O O Si O O Hf O O O O O O O O O O O O O O Hf O Hf O Hf O O Hf O O O O O Hf Hf O Hf O O O O O Hf O Hf Hf Hf O Hf O Hf O Hf O O O O O O Hf Hf Hf O Hf O O O Hf Hf Hf O O O O Hf Hf O O Y O B O O Y O O O O O B Y Y O B O O B", "tags": "11100110101111110100100100100100010101110111101110000011010011101010010111211112112221122211221212112121222222211222121212121112221211212112111211111111111111111111", "positions_angstrom": [[0.78, 3.963, 10.988], [0.343, 8.326, 12.13], [2.629, 7.42, 12.662], [1.158, 9.436, 7.35], [10.282, 9.322, 8.156], [7.929, 6.535, 11.729], [4.14, 0.285, 12.749], [3.871, 9.848, 6.664], [9.707, 4.001, 11.574], [7.702, 5.45, 6.615], [3.874, 0.197, 9.569], [6.77, 6.001, 10.74], [0.827, 5.93, 13.418], [9.663, 9.031, 11.288], [5.023, 8.188, 12.726], [4.453, 5.347, 12.914], [6.388, 6.367, 6.416], [1.835, 1.551, 13.093], [8.786, 3.986, 9.008], [4.925, 8.612, 6.494], [10.199, 4.829, 8.926], [4.45, 1.598, 8.985], [5.206, 7.167, 7.177], [9.256, 10.287, 12.349], [5.641, 7.363, 8.742], [8.546, 9.056, 5.576], [4.114, 6.866, 12.378], [4.771, 2.083, 7.472], [7.656, 3.997, 5.881], [1.026, 5.058, 9.796], [1.164, 9.407, 5.738], [3.706, 4.853, 8.072], [9.131, 0.048, 5.979], [4.925, 4.86, 9.162], [3.899, 6.18, 7.136], [8.612, 3.402, 10.484], [9.299, 10.493, 7.608], [7.022, 2.744, 14.479], [6.658, 10.102, 12.445], [7.377, 6.51, 13.237], [9.624, 7.906, 7.695], [3.087, 1.375, 12.099], [4.218, 6.728, 10.779], [7.928, 10.385, 13.356], [4.908, 9.81, 10.479], [0.422, 7.996, 5.33], [2.729, 0.723, 10.629], [6.02, 3.185, 13.274], [5.445, 6.228, 9.869], [3.931, 3.467, 7.24], [6.352, 2.299, 7.34], [4.395, 0.877, 6.429], [0.125, 0.099, 5.272], [2.744, 9.601, 5.479], [4.8, 8.784, 15.932], [4.5, 3.725, 13.164], [9.46, 7.758, 6.06], [1.201, 6.44, 10.627], [7.792, 2.586, 6.686], [8.871, 6.288, 5.84], [9.23, 5.579, 11.622], [7.705, 1.298, 14.115], [8.392, 8.027, 11.234], [8.246, 1.367, 5.697], [5.147, 9.691, 12.089], [8.867, 2.793, 7.898], [3.768, 2.873, 11.967], [2.251, 5.004, 8.771], [7.91, 5.144, 8.221], [1.156, 6.915, 12.176], [3.472, 9.816, 8.252], [10.216, 9.431, 9.804], [10.189, 4.586, 19.359], [5.913, 6.705, 15.962], [0.851, 9.714, 23.49], [2.574, 9.496, 15.096], [2.062, 8.262, 17.698], [4.41, 0.491, 15.627], [2.454, 6.162, 19.879], [6.094, 6.215, 23.493], [-0.504, 9.436, 18.953], [9.177, 3.518, 18.022], [1.166, 7.963, 21.673], [8.909, 9.718, 23.44], [8.906, 6.223, 23.447], [7.356, 8.056, 17.86], [7.484, 6.319, 19.85], [4.946, 0.966, 23.061], [3.696, 4.473, 21.48], [7.538, 6.219, 21.971], [3.714, 6.834, 15.099], [3.316, 7.992, 19.241], [3.696, 0.966, 21.475], [6.422, 4.468, 21.677], [7.54, 5.834, 15.084], [6.421, 0.967, 21.677], [-0.489, 6.405, 18.97], [3.652, 6.226, 23.438], [5.665, 4.316, 18.905], [4.511, 6.614, 18.504], [4.95, 4.467, 23.064], [0.117, 2.33, 17.017], [6.42, 7.968, 21.679], [3.696, 4.592, 19.282], [1.169, 0.966, 21.673], [8.948, 0.967, 21.487], [8.908, 2.717, 23.442], [6.095, 9.718, 23.493], [1.167, 4.47, 21.667], [2.284, 9.715, 21.957], [3.653, 9.718, 23.43], [8.848, 0.811, 19.39], [1.205, 10.066, 18.105], [-0.296, 0.965, 23.068], [8.947, 4.47, 21.488], [4.946, 7.967, 23.065], [7.678, 2.498, 19.848], [-0.296, 4.466, 23.068], [4.749, 9.54, 18.906], [-0.299, 7.964, 23.071], [1.19, 4.076, 18.178], [0.85, 6.212, 23.491], [7.628, 9.74, 19.876], [0.851, 2.719, 23.484], [7.354, 4.911, 17.035], [7.889, 1.07, 17.628], [3.861, 0.916, 19.356], [2.287, 6.217, 21.96], [7.536, 9.717, 21.969], [3.653, 2.718, 23.429], [4.007, 2.307, 16.327], [6.095, 2.717, 23.488], [6.146, 2.65, 15.898], [2.384, 9.841, 19.865], [7.538, 2.717, 21.967], [8.719, 7.954, 19.348], [2.285, 2.719, 21.955], [0.2, 1.396, 18.902], [2.777, 0.924, 17.728], [8.949, 7.964, 21.487], [1.94, 2.832, 16.243], [6.402, 6.224, 18.142], [7.023, 3.042, 17.945], [3.696, 7.966, 21.477], [3.713, 3.341, 14.528], [1.65, 7.208, 15.347], [-0.214, 2.244, 15.112], [3.826, 9.757, 15.487], [3.442, 4.222, 17.303], [1.469, 5.122, 16.0], [1.111, 3.686, 14.063], [-0.008, 8.688, 14.804], [9.831, 3.248, 12.917], [0.333, 0.319, 16.537], [8.925, 7.149, 15.517], [8.027, 3.971, 14.686], [4.764, 7.402, 15.63], [0.647, 0.253, 14.389], [6.264, 9.979, 17.426], [8.186, 9.267, 14.547], [2.035, 4.207, 16.893], [2.985, 2.758, 19.849], [5.253, 1.731, 18.104], [9.197, 8.356, 14.941]]}, "run_times": ["melt and quench of 2 cells with the learned potential PET-MAD, 64 runs (164 atoms): 2,114 to 5,485 s each on 4 vCPUs (AMD EPYC, Intel Xeon).", "r²SCAN relaxation, 128 runs (164 atoms): 118 to 1,173 s each on 16 vCPUs (AMD EPYC, Intel Xeon).", "HSE06 single point, 4 runs (164 atoms): 602 to 1,145 s each on 16 vCPUs (Intel Xeon)."]}